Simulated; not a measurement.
{"material": "amorphous Ge₉In₇Te₇₂S₁₂", "nominal_atomic_percent": {"Ge": 9.0, "In": 7.0, "S": 12.0, "Te": 72.0}, "how_its_cells_were_made": "A learned potential (a NEP) cooled 6 melts of about 100 atoms (starting temperature 1200 K) at 0.7 K/ps, under 0.3 GPa, and another, PET-MAD, annealed them. VASP, in r²SCAN+rVV10 without spin, then relaxed each glass's atoms and volume at 0 K. The melts were cooled under a load, which was chosen to bring six trial glasses near their measured densities. So fast a quench leaves more disorder than a real glass has, and the composition may really crystallise or unmix.", "cells": 6, "density": {"method": "The volume that VASP's r²SCAN+rVV10 gave after the learned potential's quench.", "known_error": "It was about 4% under the measured density in 32 chalcogenide glasses and films.", "g_per_cm3": 5.33}, "thermal_conductivity": {"method": "Calculated by the harmonic theory of Allen and Feldman, in r²SCAN+rVV10 without spin, by our plane-wave PAW DFT code. That relaxed each cell's atoms again at its volume, to 0.003 eV/Å, and found its force constants by perturbation theory, at 300 eV and Γ. They were interpolated to 4×4×4 wavevectors, with the long-ranged forces of the Born charges. Those forces are left out in cells 1, 3, 4 and 5, where the filled and empty levels at that k-point, which may be a defect's, lie within 0.5 eV, and the levels there are smeared by 0.05 eV. A mode's diffusivity sums its couplings to the others by the heat flux, and we gave that sum's delta function a Gaussian's standard deviation of 0.28 to 0.3 meV, which is four spacings of the lower half of the modes. The modes have Bose–Einstein statistics, and the structure is frozen at every temperature. Anharmonicity, the long free paths of sound waves, any electrons' heat and a film's interfaces are left out.", "known_error": "It usually reads low, and it failed its check on changes. For about 35 chalcogenide glasses and films at room temperature, it gave a median of about 0.75 of the measured value, and 0.6 to 1.15 for eight in ten. Most bulk selenides read about 0.7, as did Ge₂Sb₂Te₅, the best-measured film, while one laboratory's films and two Te-rich glasses mostly read high. It followed the changes among bulk Ge–Ga–Se glasses, but among like tellurides it did worse than assuming none. Other temperatures are unchecked, and many such glasses soften or crystallise below 600 K.", "numerical_tests": "In tests on about ten chalcogenide cells, another k-point moved the value at 300 K by up to 4%, and the recommended 500 eV by about 1% at most. Leaving out the Born charges' forces lowered it by 2 to 6%. VASP's force constants, with our own sum, gave 7% more in one cell. Twice the atoms moved GeSe₂'s by −1 ± 3%.", "cautions": ["Some of these results are doubtful; see the notes after them."], "at_300_k_w_per_m_k": 0.131, "its_standard_error_over_the_cells": 0.002, "by_cell_at_300_k_w_per_m_k": {"1": 0.126, "2": 0.129, "3": 0.132, "4": 0.126, "5": 0.139, "6": 0.134}, "thermal_diffusivity_at_300_k_mm2_per_s": 0.113, "by_temperature_w_per_m_k": {"100 K": 0.124, "150 K": 0.128, "200 K": 0.13, "250 K": 0.131, "300 K": 0.131, "400 K": 0.131, "500 K": 0.132, "600 K": 0.132}, "notes_on_the_results": {"cautions": ["In cells 5 and 6, some interpolated modes away from Γ are imaginary, and are left out.", "In cell 5, halving or doubling the Gaussian changes the value at 300 K by 12%.", "In cell 5, halving or doubling the Gaussian changes the value at 100 K by 13%."]}}, "minimum_thermal_conductivity": {"method": "Cahill and Pohl's formula, for comparison, with the speeds of sound from Voigt's averages of VASP's r²SCAN+rVV10 elastic constants. For those a learned potential proposed how the ions follow a strain.", "known_error": "It reads high. For about 35 chalcogenides, the value at 300 K was a median 1.3 times the measured one, and 1.1 to 2.1 for eight in ten. Such cells' Young's moduli average about 14% under the measured ones, so the speeds are probably a little low.", "longitudinal_and_transverse_speeds_km_per_s": [2.23, 1.21], "at_300_k_w_per_m_k": 0.24, "at_high_temperature_w_per_m_k": 0.24}, "thermodynamics": {"method": "Our harmonic sums over the same r²SCAN+rVV10 modes of our DFT code, at constant volume.", "known_error": "They weren't checked against measurements. They leave out anharmonicity, expansion, the glass transition and the configurational entropy.", "heat_capacity_j_per_g_k": {"100 K": 0.177, "150 K": 0.199, "200 K": 0.209, "250 K": 0.215, "300 K": 0.218, "400 K": 0.221, "500 K": 0.223, "600 K": 0.224}, "vibrational_entropy_at_300_k_j_per_k_and_mole_of_atoms": 47.3, "zero_point_energy_mev_per_atom": 21.2}, "vibrations": {"method": "Our sums over the same harmonic r²SCAN+rVV10 modes and Allen–Feldman diffusivities of our DFT code, with the cells pooled. A participation ratio is 1 where all atoms share a mode's energy equally.", "known_error": "They weren't checked against measurements. In four cells of various glasses, VASP's wavenumbers agreed within about 5 cm⁻¹ (root mean square). So small a cell describes the lowest band poorly, and overstates a localised mode's participation ratio.", "columns": ["per cent of the modes", "their mean diffusivity in mm²/s", "per cent of the conductivity at 300 K", "their mean participation ratio at Γ", "per cent of the infrared intensity at Γ, by the Born charges of cells 2 and 6"], "by_wavenumber_per_cm": {"0 to 50": [23.4, 0.27, 58.0, 0.44, 6.5], "50 to 100": [31.8, 0.117, 33.8, 0.37, 19.9], "100 to 150": [17.2, 0.036, 5.5, 0.17, 18.9], "150 to 200": [14.7, 0.019, 2.4, 0.12, 10.9], "200 to 250": [5.3, 0.004, 0.2, 0.04, 8.1], "250 to 300": [2.3, 0.003, 0.0, 0.03, 9.6], "300 to 350": [2.7, 0.002, 0.0, 0.03, 14.0], "350 to 400": [2.5, 0.003, 0.1, 0.03, 12.1], "400 to 450": [0.2, 0.001, 0.0, 0.03, 0.0]}}, "run_times": ["r²SCAN+rVV10 relaxation, perturbation theory and Allen–Feldman sums in our DFT code, 4 runs (97 to 102 atoms): 929 to 2,880 s each on 16 vCPUs (AMD EPYC).", "r²SCAN+rVV10 relaxation, perturbation theory with a field and Allen–Feldman sums in our DFT code, 2 runs (102 atoms): 3,223 to 3,540 s each on 16 vCPUs (AMD EPYC)."]}